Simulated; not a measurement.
{"material": "amorphous Sb₂₃Ag₂₀S₅₀Se₇", "nominal_atomic_percent": {"Ag": 20.0, "S": 50.0, "Sb": 23.0, "Se": 7.0}, "how_its_cells_were_made": "The learned potential PET-MAD-S 1.6 cooled 6 melts of about 100 atoms (starting temperature 1300 to 1500 K) at 15 to 16 K/ps, under 1 GPa and with its pressure corrected to DFT's, to 45% of their starting temperature, and then to 300 K in a few ps. VASP, in r²SCAN+rVV10 without spin, then relaxed each glass's atoms and volume at 0 K. The melts were cooled under a load, which was chosen to bring six trial glasses near their measured densities. So fast a quench leaves more disorder than a real glass has, and the composition may really crystallise or unmix.", "cells": 6, "density": {"method": "The volume that VASP's r²SCAN+rVV10 gave after the learned potential's quench.", "known_error": "It was about 4% under the measured density in 32 chalcogenide glasses and films.", "g_per_cm3": 4.9}, "thermal_conductivity": {"method": "Calculated by the harmonic theory of Allen and Feldman, in r²SCAN+rVV10 without spin, by our plane-wave PAW DFT code. That relaxed each cell's atoms again at its volume, to 0.003 eV/Å, and found its force constants by perturbation theory, at 420 eV and Γ. They were interpolated to 4×4×4 wavevectors, with the long-ranged forces of the Born charges. Those forces are left out in cells 1, 2, 3, 4 and 5, where the filled and empty levels at that k-point, which may be a defect's, lie within 0.5 eV, and the levels there are smeared by 0.05 eV. A mode's diffusivity sums its couplings to the others by the heat flux, and we gave that sum's delta function a Gaussian's standard deviation of 0.41 to 0.44 meV, which is four spacings of the lower half of the modes. The modes have Bose–Einstein statistics, and the structure is frozen at every temperature. Anharmonicity, the long free paths of sound waves, any electrons' heat and a film's interfaces are left out.", "known_error": "It usually reads low, and it failed its check on changes. For about 35 chalcogenide glasses and films at room temperature, it gave a median of about 0.75 of the measured value, and 0.6 to 1.15 for eight in ten. Most bulk selenides read about 0.7, as did Ge₂Sb₂Te₅, the best-measured film, while one laboratory's films and two Te-rich glasses mostly read high. It followed the changes among bulk Ge–Ga–Se glasses, but among like tellurides it did worse than assuming none. Other temperatures are unchecked, and many such glasses soften or crystallise below 600 K.", "numerical_tests": "In tests on about ten chalcogenide cells, another k-point moved the value at 300 K by up to 4%, and the recommended 500 eV by about 1% at most. Leaving out the Born charges' forces lowered it by 2 to 6%. VASP's force constants, with our own sum, gave 7% more in one cell. Twice the atoms moved GeSe₂'s by −1 ± 3%.", "cautions": ["Some of these results are doubtful; see the notes after them."], "at_300_k_w_per_m_k": 0.216, "its_standard_error_over_the_cells": 0.003, "by_cell_at_300_k_w_per_m_k": {"1": 0.208, "2": 0.208, "3": 0.219, "4": 0.215, "5": 0.216, "6": 0.228}, "thermal_diffusivity_at_300_k_mm2_per_s": 0.134, "by_temperature_w_per_m_k": {"100 K": 0.182, "150 K": 0.2, "200 K": 0.208, "250 K": 0.213, "300 K": 0.216, "400 K": 0.218, "500 K": 0.22, "600 K": 0.221}, "notes_on_the_results": {"cautions": ["In cell 6, some interpolated modes away from Γ are imaginary, and are left out."]}}, "minimum_thermal_conductivity": {"method": "Cahill and Pohl's formula, for comparison, with the speeds of sound from Voigt's averages of VASP's r²SCAN+rVV10 elastic constants. For those a learned potential proposed how the ions follow a strain.", "known_error": "It reads high. For about 35 chalcogenides, the value at 300 K was a median 1.3 times the measured one, and 1.1 to 2.1 for eight in ten. Such cells' Young's moduli average about 14% under the measured ones, so the speeds are probably a little low.", "longitudinal_and_transverse_speeds_km_per_s": [2.93, 1.46], "at_300_k_w_per_m_k": 0.38, "at_high_temperature_w_per_m_k": 0.39}, "thermodynamics": {"method": "Our harmonic sums over the same r²SCAN+rVV10 modes of our DFT code, at constant volume.", "known_error": "They weren't checked against measurements. They leave out anharmonicity, expansion, the glass transition and the configurational entropy.", "heat_capacity_j_per_g_k": {"100 K": 0.232, "150 K": 0.28, "200 K": 0.305, "250 K": 0.319, "300 K": 0.328, "400 K": 0.337, "500 K": 0.342, "600 K": 0.344}, "vibrational_entropy_at_300_k_j_per_k_and_mole_of_atoms": 39.7, "zero_point_energy_mev_per_atom": 29.6}, "vibrations": {"method": "Our sums over the same harmonic r²SCAN+rVV10 modes and Allen–Feldman diffusivities of our DFT code, with the cells pooled. A participation ratio is 1 where all atoms share a mode's energy equally.", "known_error": "They weren't checked against measurements. In four cells of various glasses, VASP's wavenumbers agreed within about 5 cm⁻¹ (root mean square). So small a cell describes the lowest band poorly, and overstates a localised mode's participation ratio.", "columns": ["per cent of the modes", "their mean diffusivity in mm²/s", "per cent of the conductivity at 300 K", "their mean participation ratio at Γ", "per cent of the infrared intensity at Γ, by the Born charges of cell 6"], "by_wavenumber_per_cm": {"0 to 50": [16.7, 0.262, 34.8, 0.27, 2.4], "50 to 100": [23.3, 0.183, 33.6, 0.37, 9.2], "100 to 150": [15.3, 0.108, 12.8, 0.28, 11.6], "150 to 200": [10.5, 0.07, 5.5, 0.16, 16.4], "200 to 250": [10.0, 0.064, 4.6, 0.13, 16.6], "250 to 300": [11.7, 0.073, 5.9, 0.15, 28.9], "300 to 350": [8.9, 0.048, 2.8, 0.11, 14.0], "350 to 400": [1.3, 0.006, 0.1, 0.03, 0.5], "400 to 450": [1.0, 0.0, 0.0, 0.02, 0.2], "450 to 500": [1.3, 0.001, 0.0, 0.02, 0.2], "500 to 550": [0.1, 0.0, 0.0, 0.02, 0.0], "550 to 600": [0.1, 0.0, 0.0, 0.02, 0.0]}}, "run_times": ["r²SCAN+rVV10 relaxation, perturbation theory and Allen–Feldman sums in our DFT code, 5 runs (98 to 102 atoms): 758 to 2,716 s each on 16 vCPUs (AMD EPYC).", "r²SCAN+rVV10 relaxation, perturbation theory with a field and Allen–Feldman sums in our DFT code (102 atoms): 2,227 s on 16 vCPUs (AMD EPYC)."]}